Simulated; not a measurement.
{"material": "amorphous Si₇₈Ge₁₂Al₁₀ oxide", "nominal_atomic_percent": {"Al": 3.39, "Ge": 4.07, "O": 66.1, "Si": 26.44}, "how_its_cells_were_made": "The learned potential PET-MAD-S 1.6 cooled 6 melts of about 100 atoms (starting temperature 4200 to 4500 K) at 92 to 99 K/ps, with its pressure corrected to DFT's, to 45% of their starting temperature, and then to 300 K in a few ps. VASP, in r²SCAN+rVV10 without spin, then relaxed each glass's atoms and volume at 0 K. Springs kept the hot anions from pairing. So fast a quench leaves more disorder than a real glass has, and the composition may really crystallise or unmix.", "cell": "Number 2 of 5. One cell's values scatter about the glass's.", "atoms_in_the_cell": {"Al": 4, "Ge": 4, "O": 68, "Si": 27}, "structure": {"method": "A learned potential's quench, last relaxed in r²SCAN+rVV10 by our DFT code.", "cubic_cell_side_angstrom": 11.351, "positions_angstrom": {"Al": [[3.99, 0.38, 2.41], [9.34, 7.8, 10.64], [1.98, 5.67, 4.83], [6.2, 0.44, 4.98]], "Ge": [[8.15, 3.76, 3.94], [6.56, 10.07, 2.68], [8.22, 2.14, 6.34], [7.52, 7.12, 1.41]], "O": [[4.44, 0.18, 4.24], [7.62, 7.41, 5.57], [9.05, 0.89, 7.18], [2.6, 7.22, 5.25], [3.07, 4.57, 5.64], [4.99, 0.86, 8.7], [10.86, 11.24, 8.91], [0.32, 9.78, 11.15], [6.47, 3.93, 3.45], [2.42, 1.24, 8.7], [8.82, 9.47, 7.07], [8.91, 3.76, 2.4], [8.4, 7.18, 2.92], [10.17, 5.47, 1.04], [3.15, 8.2, 7.62], [1.89, 5.83, 3.06], [9.7, 8.47, 0.93], [7.22, 10.85, 8.65], [5.06, 6.88, 6.29], [6.87, 9.01, 1.15], [3.9, 2.38, 6.82], [4.32, 4.18, 1.83], [8.79, 3.59, 11.05], [10.76, 6.83, 10.28], [5.81, 10.84, 10.79], [2.03, 10.32, 4.56], [2.43, 7.35, 9.95], [6.56, 8.45, 7.75], [4.17, 3.42, 10.6], [0.73, 7.36, 1.15], [6.61, 10.51, 6.06], [9.24, 9.18, 4.51], [6.95, 0.23, 3.34], [7.89, 6.94, 11.11], [8.47, 3.54, 7.33], [6.56, 1.84, 5.92], [2.43, 11.12, 2.17], [4.25, 9.18, 5.4], [4.46, 1.63, 1.38], [2.23, 2.79, 0.81], [10.89, 10.69, 6.23], [1.88, 3.69, 7.84], [2.54, 8.5, 2.66], [0.64, 2.68, 9.92], [6.55, 3.47, 0.85], [0.18, 1.76, 7.37], [9.83, 5.84, 7.27], [9.61, 9.11, 9.59], [0.26, 9.64, 2.49], [8.46, 5.0, 5.13], [10.87, 8.02, 6.18], [0.89, 9.09, 8.71], [3.26, 6.68, 0.97], [4.3, 4.57, 8.13], [6.22, 6.01, 1.75], [6.61, 8.79, 3.78], [7.07, 1.67, 10.23], [8.85, 2.34, 4.69], [7.21, 5.81, 7.42], [0.36, 5.58, 5.45], [3.43, 11.22, 6.71], [11.0, 2.99, 0.95], [6.49, 4.15, 9.66], [4.59, 8.49, 11.04], [0.99, 6.62, 7.81], [4.74, 6.01, 10.25], [4.97, 10.27, 1.82], [1.11, 4.95, 11.24]], "Si": [[3.83, 3.0, 0.8], [0.03, 6.1, 0.17], [3.72, 1.08, 7.75], [7.24, 3.21, 10.75], [6.56, 7.15, 6.79], [3.74, 7.1, 10.84], [11.2, 6.48, 6.65], [1.24, 2.35, 8.46], [8.04, 8.11, 4.22], [11.07, 9.78, 9.59], [2.19, 7.03, 2.1], [10.59, 0.44, 7.41], [4.91, 4.52, 9.62], [3.47, 10.56, 5.27], [5.92, 4.42, 2.0], [11.21, 8.94, 1.09], [5.48, 9.6, 0.34], [1.84, 7.8, 8.49], [9.99, 9.34, 5.99], [3.74, 7.82, 6.14], [1.79, 9.92, 3.0], [6.29, 0.43, 9.55], [9.68, 3.91, 1.02], [0.93, 3.31, 0.02], [7.29, 9.87, 7.36], [8.51, 5.06, 6.77], [3.29, 3.87, 7.04]]}}, "density": {"method": "The volume that VASP's r²SCAN+rVV10 gave after the learned potential's quench.", "known_error": "It was 4% from the measured density (root mean square) in 45 oxide glasses and dense films.", "g_per_cm3": 2.55}, "thermal_conductivity": {"method": "Calculated by the harmonic theory of Allen and Feldman, in r²SCAN+rVV10 without spin, by our plane-wave PAW DFT code. That relaxed the cell's atoms again at its volume, to 0.003 eV/Å, and found its force constants by perturbation theory, at 500 eV and Γ. They were interpolated to 4×4×4 wavevectors, with the long-ranged forces of the Born charges. A mode's diffusivity sums its couplings to the others by the heat flux, and we gave that sum's delta function a Gaussian's standard deviation of 1.4 meV, which is four spacings of the lower half of the modes. The modes have Bose–Einstein statistics, and the structure is frozen at every temperature. Anharmonicity, the long free paths of sound waves, any electrons' heat and a film's interfaces are left out.", "known_error": "It usually reads low, and it failed its check on films. For about 55 bulk oxide glasses at room temperature, it gave a median 0.8 of the measured value, and 0.65 to 1.1 for eight in ten. About a quarter of those were measured as diffusivities, which we multiplied by our own heat capacities. For 19 oxide and nitride films the median was 0.8 too, but that range was 0.5 to 1.6, and it predicted the changes between one laboratory's films no better than assuming none. In–Zn and In–Ga–Zn oxides read 0.45 to 0.75, and no oxide of Hf or Zr could be checked. Other temperatures are nearly unchecked, and the cold values can be much lower still, as Si₃N₄'s was at 100 K.", "at_300_k_w_per_m_k": 0.822, "along_x_y_and_z_at_300_k_w_per_m_k": [0.792, 0.85, 0.823], "by_temperature_w_per_m_k": {"100 K": 0.416, "150 K": 0.572, "200 K": 0.681, "250 K": 0.761, "300 K": 0.822, "400 K": 0.906, "500 K": 0.96, "600 K": 0.995}}, "dielectric_response": {"method": "Perturbation theory in r²SCAN+rVV10 by our DFT code, on a shifted 2×2×2 mesh, with the ions' part from the harmonic modes at Γ. One soft mode can dominate that part in a cell.", "known_error": "These weren't themselves checked against measurements. In 356 oxide cells both constants were a median 2% above those of a method in VASP, whose static constant erred by about 25% against measured oxides. That one was 1.6 to 1.8 times too high for five of nine films with much La or Zr, and only 0.4 to 0.6 of the four highest measured constants, those of Nb₂O₅, SrTa₂O₆, LaLuO₃ and a bismuth borate.", "electronic_dielectric_constant": 2.3, "static_dielectric_constant": 4.41, "mean_born_charges_e": {"Al": 2.59, "Ge": 3.05, "O": -1.61, "Si": 3.22}}, "notes_on_the_results": {"remarks": ["One melt gave no relaxation. The relaxation stalled."]}, "run_times": ["r²SCAN+rVV10 relaxation, perturbation theory with a field and Allen–Feldman sums in our DFT code (103 atoms): 471 s on 16 vCPUs (AMD EPYC)."]}